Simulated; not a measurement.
{"formula": "Nb2FeB2", "space_group": "P4/mbm", "property": "Bader charges", "method": {"name": "r²SCAN, with Bader's analysis of the density", "program": "our DFT code", "known_error": "In our tests on over 100 crystals, our DFT code's and VASP's mean charges of an element differed by 0.01 e in the median, and by about 0.3 e at most, in perchlorates, where our DFT code's match a calculation with all the electrons."}, "notes": ["A Bader charge is not an oxidation state: in a salt it's usually smaller, and in an alloy it also counts how the atoms share the space.", "Our own script averages the atoms' charges, and gives any maximum of the density on a bond between two like atoms of a non-metal or metalloid to those atoms.", "Electrons between the atoms, as in an electride, count as an atom's unless the density has a maximum there.", "The remaining notes are on the crystal's structure and ground state.", "r²SCAN puts the magnetic metals Cr, Fe and Co too low in energy beside many of their compounds, so one that has been made can seem unstable, most of all where that element is among its competing phases.", "r²SCAN can give a metal moments that are too large, or that the real one lacks, and can choose the wrong order."], "structure": {"cell": {"a": 5.914, "c": 3.268}, "sites": [["Nb", "4g", 0.1812, 0.6812, 0], ["Fe", "2b", 0, 0, 0.5], ["B", "4h", 0.3925, 0.8925, 0.5]], "relaxed_in": "r²SCAN", "starting_structure": "a calculated one from the Materials Project"}, "values": {"mean_charges_e": {"Nb": 1.25, "Fe": -0.09, "B": -1.21}, "mean_basin_volumes_Å3": {"Nb": 12.4, "Fe": 12.0, "B": 10.2}}, "ground_state": {"method": "r²SCAN", "program": "our DFT code", "energy_above_hull_meV_per_atom": 19, "magnetic_order": "antiferromagnetic"}, "run_times": {"this_property": ["Our DFT code, r²SCAN single point with Bader charges (10 atoms, 720 k-points, spin-polarised): 34 s on 16 vCPUs (Intel Xeon)."]}}